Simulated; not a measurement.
{"material": "amorphous La₀.₇Si₀.₃O₁.₆₅ on monolayer MoSe₂", "family": "amorphous insulators on monolayer channels", "design": {"channel": "MoSe2", "host": "La", "guest": "Si", "share": 0.3, "nitrogen": 0}, "what": "one cell of amorphous La₀.₇Si₀.₃O₁.₆₅", "formula": "La26O61Si11", "method": "Quenched from the melt with the learned potential PET-MAD, which also gave the vibrations, and relaxed with its cell in r²SCAN (our DFT code). The gap with vibrations is from one snapshot, so its difference from the gap at rest is noisy. A gap is at Γ. It passes over one filled level for every 20 anions, and up to as many empty ones that are spread over fewer than ten atoms. The optical permittivity is from r²SCAN in VASP.", "check_against_measurements": {"summary": "This method failed its check, against 20 barriers for holes by photoemission on MoS₂ and WS₂ of one or more layers. A change of insulator was 1.31 eV off (root mean square), where 0.5 was allowed and predicting no change gives 1.28. The values were 1.0 eV off, and the worst, one each of TiO₂ and ZnO, 2.5 eV. Three changes of channel on silica were 0.95 eV off, against 0.57. Six conduction edges by internal photoemission were from 0.4 eV too low to 1.4 eV too high. These figures are from before hydrogen was tethered to the anions in the melt. The channel's gap, which the barrier for electrons subtracts, is unchecked, as are the density, the permittivity and the bonds.", "properties": {}}, "caveats": ["By our own rule, a cell is partly crystallised if its cations' strongest Bragg peak is over half a perfect crystal's. Glassy ones have 0.15 to 0.4 of it, and some lie between.", "The hybrid's gaps of these glasses can miss those of real films by about 2 eV either way. Silica's is 9.9 eV against a measured 8.9 (Afanas'ev and Stesmans, 2000)."], "quench_ps": 13.8, "partly_crystallised": false, "density_g_cm3": 5.293, "optical_permittivity_zz": 3.641, "gap_ev": {"r2scan": 4.277, "hse06": 5.364, "dielectric_dependent_pbe0": 6.33, "dielectric_dependent_pbe0_with_vibrations": 6.1}, "cations": {"La": {"anions_around": 7.115, "median_bond_angstrom": 2.522}, "Si": {"anions_around": 4.0, "median_bond_angstrom": 1.628}}, "largest_force_left_ev_angstrom": 0.031, "structure_from_learned_potential": {"lattice_angstrom": [[11.56, 0.0, 0.0], [0.0, 11.56, 0.0], [0.0, 0.0, 11.56]], "sites_fractional": [["La", 0.6312, 0.449, 0.6853], ["O", 0.9618, 0.5929, 0.537], ["O", 0.0708, 0.5813, 0.338], ["Si", 0.9618, 0.645, 0.4072], ["La", 0.0408, 0.463, 0.6849], ["La", 0.6324, 0.8953, 0.7831], ["Si", 0.8804, 0.4425, 0.8925], ["La", 0.6629, 0.5294, 0.2893], ["O", 0.5607, 0.528, 0.1096], ["O", 0.3053, 0.1238, 0.0236], ["O", 0.0402, 0.3299, 0.2075], ["La", 0.2151, 0.168, 0.2135], ["O", 0.4911, 0.9074, 0.6092], ["O", 0.8027, 0.5247, 0.981], ["O", 0.8927, 0.1357, 0.5793], ["Si", 0.3836, 0.4432, 0.3268], ["La", 0.2402, 0.7199, 0.2318], ["O", 0.2684, 0.5622, 0.6535], ["La", 0.406, 0.2797, 0.8199], ["Si", 0.4335, 0.1469, 0.0771], ["O", 0.56, 0.7059, 0.4105], ["O", 0.5785, 0.6668, 0.6545], ["O", 0.2517, 0.8121, 0.4136], ["O", 0.2948, 0.3524, 0.2639], ["Si", 0.3122, 0.4444, 0.5913], ["La", 0.7874, 0.182, 0.7733], ["O", 0.6815, 0.541, 0.5035], ["O", 0.894, 0.0127, 0.3247], ["La", 0.5743, 0.1786, 0.359], ["La", 0.785, 0.9696, 0.5126], ["La", 0.3098, 0.9679, 0.864], ["O", 0.1865, 0.9586, 0.2018], ["Si", 0.6366, 0.6738, 0.524], ["O", 0.2546, 0.7918, 0.7768], ["La", 0.8774, 0.1964, 0.2165], ["La", 0.1718, 0.762, 0.6004], ["O", 0.32, 0.47, 0.4519], ["La", 0.3555, 0.4775, 0.0514], ["O", 0.977, 0.7848, 0.4168], ["O", 0.0422, 0.0905, 0.092], ["La", 0.9629, 0.5146, 0.1543], ["O", 0.7532, 0.3081, 0.6076], ["O", 0.6361, 0.9855, 0.3721], ["O", 0.7808, 0.3906, 0.1943], ["O", 0.7437, 0.7647, 0.5306], ["Si", 0.5024, 0.0484, 0.6186], ["La", 0.5287, 0.7478, 0.0677], ["O", 0.4305, 0.3915, 0.6404], ["O", 0.342, 0.6634, 0.9909], ["O", 0.1308, 0.6004, 0.1003], ["O", 0.203, 0.353, 0.597], ["O", 0.37, 0.5615, 0.2549], ["La", 0.1084, 0.1509, 0.6223], ["O", 0.4674, 0.2773, 0.0372], ["La", 0.6521, 0.3656, 0.0246], ["La", 0.8567, 0.7094, 0.7063], ["O", 0.048, 0.6662, 0.7375], ["O", 0.6982, 0.1532, 0.1182], ["O", 0.6278, 0.2946, 0.8214], ["O", 0.4434, 0.0854, 0.7409], ["O", 0.7157, 0.0423, 0.9117], ["O", 0.4528, 0.1062, 0.5006], ["O", 0.6434, 0.07, 0.6361], ["O", 0.1425, 0.905, 0.9809], ["O", 0.9923, 0.8618, 0.1501], ["La", 0.117, 0.7024, 0.9254], ["O", 0.4288, 0.1326, 0.2167], ["La", 0.0983, 0.2462, 0.9266], ["La", 0.0828, 0.955, 0.3851], ["O", 0.849, 0.3135, 0.938], ["La", 0.4569, 0.8807, 0.3944], ["O", 0.0008, 0.2678, 0.7551], ["La", 0.8152, 0.8442, 0.2401], ["O", 0.75, 0.6928, 0.1103], ["O", 0.8201, 0.9001, 0.7073], ["O", 0.8554, 0.6247, 0.3152], ["Si", 0.847, 0.2566, 0.5181], ["O", 0.511, 0.3889, 0.3422], ["O", 0.2504, 0.3642, 0.9169], ["Si", 0.7864, 0.6703, 0.9771], ["O", 0.1103, 0.953, 0.584], ["O", 0.476, 0.4793, 0.869], ["O", 0.6903, 0.7072, 0.8827], ["O", 0.0162, 0.4667, 0.9113], ["O", 0.5181, 0.0528, 0.0162], ["O", 0.1367, 0.1624, 0.3959], ["O", 0.4756, 0.8358, 0.888], ["La", 0.4156, 0.657, 0.7947], ["O", 0.679, 0.9184, 0.1028], ["O", 0.7809, 0.2247, 0.3978], ["La", 0.12, 0.3816, 0.3902], ["O", 0.4173, 0.8125, 0.2107], ["O", 0.2065, 0.1377, 0.7969], ["Si", 0.6597, 0.0412, 0.0402], ["O", 0.9614, 0.3372, 0.5041], ["O", 0.8402, 0.4842, 0.7644], ["Si", 0.0855, 0.9538, 0.0995], ["O", 0.91, 0.7151, 0.9335]]}, "structure_after_r2scan": {"lattice_angstrom": [[11.478, 0.233, -0.207], [0.233, 11.283, 0.048], [-0.207, 0.048, 11.87]], "sites_fractional": [["La", 0.6249, 0.4245, 0.6706], ["O", 0.021, 0.5652, 0.5021], ["O", 0.0795, 0.5971, 0.3047], ["Si", 0.9785, 0.6442, 0.392], ["La", 0.9833, 0.451, 0.6596], ["La", 0.6048, 0.9457, 0.8142], ["Si", 0.8708, 0.4517, 0.8934], ["La", 0.67, 0.5199, 0.2948], ["O", 0.5585, 0.5295, 0.1116], ["O", 0.3022, 0.1246, 0.0177], ["O", 0.0444, 0.3346, 0.2048], ["La", 0.2149, 0.1668, 0.2125], ["O", 0.5523, 0.9179, 0.6033], ["O", 0.7953, 0.532, 0.9841], ["O", 0.8927, 0.1185, 0.5709], ["Si", 0.3841, 0.4419, 0.3342], ["La", 0.2338, 0.7264, 0.2259], ["O", 0.2917, 0.574, 0.6493], ["La", 0.4078, 0.2745, 0.8216], ["Si", 0.4312, 0.1483, 0.0717], ["O", 0.5867, 0.7014, 0.418], ["O", 0.591, 0.6462, 0.6525], ["O", 0.2483, 0.8023, 0.4121], ["O", 0.2971, 0.351, 0.2695], ["Si", 0.3073, 0.4451, 0.5926], ["La", 0.8059, 0.1694, 0.7771], ["O", 0.7051, 0.5233, 0.506], ["O", 0.888, 0.0204, 0.3286], ["La", 0.5708, 0.1679, 0.3579], ["La", 0.7619, 0.9624, 0.5255], ["La", 0.2817, 0.9566, 0.8681], ["O", 0.1838, 0.9569, 0.206], ["Si", 0.6593, 0.6586, 0.5325], ["O", 0.2397, 0.7807, 0.7772], ["La", 0.8789, 0.2062, 0.2261], ["La", 0.1548, 0.7459, 0.597], ["O", 0.3193, 0.465, 0.4552], ["La", 0.35, 0.4776, 0.0621], ["O", 0.9786, 0.783, 0.4237], ["O", 0.0395, 0.0923, 0.0866], ["La", 0.966, 0.5214, 0.1456], ["O", 0.7941, 0.3179, 0.6213], ["O", 0.6368, 0.9678, 0.3649], ["O", 0.788, 0.3956, 0.1871], ["O", 0.7668, 0.7474, 0.556], ["Si", 0.5039, 0.0576, 0.5946], ["La", 0.5238, 0.7487, 0.071], ["O", 0.421, 0.3711, 0.6418], ["O", 0.3488, 0.6616, 0.9843], ["O", 0.1478, 0.5851, 0.0875], ["O", 0.1886, 0.3696, 0.5992], ["O", 0.3718, 0.5633, 0.2626], ["La", 0.1154, 0.1521, 0.6172], ["O", 0.4632, 0.2826, 0.037], ["La", 0.648, 0.3717, 0.0142], ["La", 0.83, 0.7338, 0.7461], ["O", 0.0174, 0.6622, 0.7263], ["O", 0.6894, 0.162, 0.1383], ["O", 0.6301, 0.272, 0.8101], ["O", 0.4509, 0.0818, 0.7195], ["O", 0.7359, 0.059, 0.9387], ["O", 0.4233, 0.0747, 0.4794], ["O", 0.6222, 0.1315, 0.5732], ["O", 0.1356, 0.8871, 0.9944], ["O", 0.9881, 0.8644, 0.1638], ["La", 0.1184, 0.678, 0.9139], ["O", 0.4301, 0.1272, 0.206], ["La", 0.1036, 0.256, 0.9224], ["La", 0.0812, 0.9581, 0.3874], ["O", 0.847, 0.3172, 0.9314], ["La", 0.4545, 0.8654, 0.3989], ["O", 0.9991, 0.2571, 0.7529], ["La", 0.8071, 0.8521, 0.2536], ["O", 0.7499, 0.6931, 0.1234], ["O", 0.7872, 0.939, 0.7268], ["O", 0.8597, 0.6188, 0.3196], ["Si", 0.8491, 0.2472, 0.5156], ["O", 0.5152, 0.3859, 0.3521], ["O", 0.2528, 0.3743, 0.9133], ["Si", 0.7839, 0.6816, 0.994], ["O", 0.1181, 0.9527, 0.584], ["O", 0.4957, 0.4718, 0.8645], ["O", 0.6861, 0.7357, 0.9037], ["O", 0.0084, 0.4712, 0.9081], ["O", 0.5252, 0.063, 0.0048], ["O", 0.1399, 0.1626, 0.3887], ["O", 0.4608, 0.8448, 0.8849], ["La", 0.4263, 0.6529, 0.7952], ["O", 0.6755, 0.9222, 0.1095], ["O", 0.7676, 0.2404, 0.4017], ["La", 0.1219, 0.3887, 0.39], ["O", 0.4194, 0.8106, 0.2146], ["O", 0.2137, 0.1396, 0.7933], ["Si", 0.6659, 0.0522, 0.0538], ["O", 0.9684, 0.316, 0.4919], ["O", 0.8159, 0.5, 0.7727], ["Si", 0.0785, 0.9506, 0.1049], ["O", 0.9113, 0.7162, 0.955]]}, "run_times": ["r²SCAN and HSE06 on the channel in our DFT code, 2 runs (3 to 12 atoms): 10 to 58 s each on 16 vCPUs (AMD EPYC).", "melt, quench and vibrations of the glass with PET-MAD, 6 runs (98 atoms): 1,743 to 2,119 s each on 4 vCPUs (AMD EPYC).", "r²SCAN relaxation of the glass in our DFT code, 6 runs (98 atoms): 202 to 848 s each on 16 vCPUs (AMD EPYC, Intel Xeon).", "levels of the glass in our DFT code, once with HSE06 and twice with dielectric-dependent PBE0, 6 runs (98 atoms): 207 to 514 s each on 16 vCPUs (AMD EPYC).", "melt and quench of the film with PET-MAD, 16 runs (126 atoms): 1,905 to 2,427 s each on 4 vCPUs (AMD EPYC).", "relaxation of the sheet on the film with PET-MAD and D3, 16 runs (162 atoms): 372 to 684 s each on 4 vCPUs (AMD EPYC).", "r²SCAN+rVV10 relaxation of the stack in our DFT code, 15 runs (162 atoms): 91 to 214 s each on 16 vCPUs (AMD EPYC, Intel Xeon).", "r²SCAN+rVV10 relaxation of the stack in our DFT code, with no result as it stopped with an error, 2 runs: 268 to 333 s each on 16 vCPUs (AMD EPYC)."]}